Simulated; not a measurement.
{"formula": "Sr2AlMoO6", "space_group": "I4/mmm", "property": "surface energy and band edges", "of": {"face": "(1 1 0)", "termination": "half a plane of Sr2O2, with AlMoO4 at 1.98 Å and Sr2O2 at 3.93 Å beneath it as cut"}, "method": {"name": "r²SCAN+U (U = 2.7 eV on Mo) on a slab, with HSE06 for the band edges that are marked so", "program": "dft", "known_error": "Magnets with a gap are untested, and on ten faces of other crystals ionisation energies were on average 0.8 eV too low in r²SCAN and 0.4 eV off in HSE06, and up to 1.7 and 1.1 too low. No slab in those tests had a U."}, "notes": ["Those differ slightly, which adds to the error of any difference between the runs, and can by itself fail a check.", "The slab was started in the crystal's magnetic order, and no other was tried at the face.", "The band edges are the crystal's own, and leave out the face's states in the gap.", "The moments are sizes, for each element's outermost atoms, however deep those lie. Each is within a sphere whose radius is about 0.4 of its atom's shortest bond, so a change in that bond at the face changes the value by that alone.", "The cut leaves half of one plane on each side, and a face that ends in a whole plane can have very different values.", "The cut breaks 40.3 Sr–O (2.73 to 2.76 Å) and 6.7 Al–O (1.91 Å) bonds per nm², for the two new faces together.", "The slab is bare and stoichiometric. A learned potential (PET-OMat) chose its cut and starting positions, from which r²SCAN+U relaxed it, with its middle held. A reconstruction may have been missed.", "The remaining notes are on the crystal's structure and ground state.", "The gap in r²SCAN+U may be too narrow, but a U on Mo or W can also open a gap in a crystal that is really a metal.", "r²SCAN+U can choose the wrong magnetic order, or give one to a crystal that really has none.", "A U can give moments to a compound with one d electron that really has none, as it does the metal SrVO₃, and VO₂, whose ions really pair."], "caution": "Some of these results are doubtful; see the notes after them.", "structure": {"cell": {"a": 5.529, "c": 7.614}, "sites": [["Sr", "4d", 0, 0.5, 0.25], ["Al", "2a", 0, 0, 0], ["Mo", "2b", 0, 0, 0.5], ["O", "4e", 0, 0, 0.2507], ["O", "8h", 0.2439, 0.2439, 0]], "relaxed_in": "r²SCAN+U (U = 2.7 eV on Mo)", "starting_structure": "a calculated one from the Alexandria database", "slab": {"atoms": 60, "thickness_A": 23.5, "surface_cell": {"a": 5.46, "b": 5.46, "gamma": 88.5}}}, "values": {"surface_energy_J_per_m2": 1.46, "ionisation_energy_eV": 2.44, "electron_affinity_eV": 1.61, "ionisation_energy_hse06_eV": 2.58, "electron_affinity_hse06_eV": 1.26, "gap_at_face_eV": 0.31, "filled_surface_states_above_valence_top_eV": 0.52, "tensile_surface_stress_averaged_over_directions_N_per_m": 0.4, "outer_atoms_move_out_from_slab_middle_A": {"Sr": -0.31, "O": -0.06}, "moment_within_spheres_of_topmost_atoms_μB": {"Mo": 0.46}, "their_moment_within_spheres_in_the_crystal_μB": {"Mo": 0.5}}, "ground_state": {"method": "r²SCAN+U", "program": "dft", "energy_above_hull_meV_per_atom": 0, "magnetic_order": "antiferromagnetic"}, "notes_on_the_results": {"notes": ["In HSE06 the crystal and the slab may have their open shells in different states, so its band edges are less sure.", "In the slab's middle, the orbitals that have a U started from the crystal's own filling. Near its faces they went on from a thinner slab's, which had started from that too. The free atoms were slightly shaken. Some or all of the outer Mo ions ended in another filling than the crystal's. The outer ions' other fillings weren't searched, and one may lie lower.", "Another cut of this face gives 1.31 J/m², as the mean of its two sides.", "The remaining notes are on the crystal's structure and ground state.", "The crystal's relaxation began in space group C2/m with 10 atoms in the primitive cell, and ended within 0.03 Å of the higher symmetry of space group I4/mmm.", "Against the structure on which the magnetic orders were first compared, the lowest one's relaxation shifts atoms by up to 0.06 Å."]}, "run_times": {"this_property": ["The learned potential PET-OMat, first guess at the structure, which DFT may not use (20 atoms): 9 s on 4 vCPUs (AMD EPYC).", "The learned potential PET-OMat, screening and relaxations of candidate slabs, 5 runs: from 48 s (at most 96 atoms, 1 face) to 12 min (at most 200 atoms, 5 faces) on 16 vCPUs, summing to 20 min.", "r²SCAN+U single point, 17 runs (spin-polarised): from 15 s (20 atoms, 180 k-points) to 38 min (100 atoms, 60 k-points, cell with vacuum) on 16 vCPUs, summing to 72 min.", "r²SCAN+U relaxation in a fixed cell, 10 runs (spin-polarised): from 61 s (20 atoms, 144 k-points, 6 steps) to 11 min (60 atoms, 25 k-points, cell with vacuum, 7 steps) on 16 vCPUs, summing to 46 min.", "r²SCAN+U single point with band energies, 5 runs (spin-polarised): from 9 s (20 atoms, 32 k-points, bands at 1 k-point) to 6.7 min (100 atoms, 18 k-points, bands at 22 k-points, cell with vacuum) on 16 vCPUs, summing to 15 min.", "HSE06 single point with band energies (20 atoms, 32 k-points, bands at 3 k-points, spin-polarised): 35 s on 16 vCPUs (AMD EPYC).", "PBEsol+U single point, 2 runs (20 atoms, 12 k-points, spin-polarised): 9 to 10 s each on 4 vCPUs (AMD EPYC).", "PBEsol+U search for the lowest filling of the orbitals (20 atoms, 12 k-points, spin-polarised, light settings): 35 s on 4 vCPUs (AMD EPYC).", "HSE06 single point with band energies (20 atoms, 32 k-points, bands at 3 k-points, spin-polarised): 3.5 min on 16 vCPUs (AMD EPYC).", "HSE06 single point, with its SCF unconverged, 2 runs (40 atoms, 9 k-points, spin-polarised, cell with vacuum): 2.4 to 12 min each on 16 vCPUs.", "HSE06 single point, 2 runs (spin-polarised, cell with vacuum): 24 min (40 atoms, 9 k-points) and 2.6 h (60 atoms, 6 k-points) on 16 vCPUs (Intel Xeon).", "r²SCAN+U single point (100 atoms, 16 k-points, spin-polarised, cell with vacuum): 14 min on 16 vCPUs (AMD EPYC).", "Together these used 98 vCPU-hours.", "These runs were for 5 cuts of its faces together."]}}